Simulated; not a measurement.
{"formula": "La2Ni3ZnGa4", "space_group": "P-4m2", "property": "plasma frequency and Fermi velocity", "method": {"name": "r²SCAN", "program": "The DFT code and BoltzTraP2 26.3.1", "known_error": "In our tests on 28 metals, its plasma frequencies missed the measured ones by 13% in the median and were mostly too high, most of all in the magnets Fe and FeSn, at 1.7 and 2.6 times the measured."}, "notes": ["BoltzTraP2 interpolated the bands from 720 irreducible k-points. The sums over the Fermi surface are at 300 K, without spin–orbit coupling. The plasma frequency is Drude's, unscreened. All electrons are taken to have one mean free path λ, which isn't calculated. Correlations that make electrons heavier are left out."], "values": {"plasma_frequency_eV": 4.14, "rms_fermi_velocity_1e5_m_per_s": 3.89, "resistivity_times_mean_free_path_1e-16_ohm_m2": 12.0, "lowest_plasma_frequency_eV": 3.01, "highest_plasma_frequency_eV": 4.61, "resistivity_times_mean_free_path_along_best_axis_1e-16_ohm_m2": 9.77, "resistivity_times_mean_free_path_along_worst_axis_1e-16_ohm_m2": 22.3}, "structure": {"cell": {"a": 4.232, "c": 9.983}, "sites": [["La", "2g", 0, 0.5, 0.2531], ["Ni", "1a", 0, 0, 0], ["Ni", "2g", 0, 0.5, 0.6239], ["Zn", "1b", 0.5, 0.5, 0], ["Ga", "1c", 0.5, 0.5, 0.5], ["Ga", "1d", 0, 0, 0.5], ["Ga", "2g", 0, 0.5, 0.8664]], "relaxed_in": "r²SCAN", "starting_structure": "a calculated one from the Alexandria database"}, "ground_state": {"method": "r²SCAN", "program": "dft", "energy_above_hull_meV_per_atom": 35, "magnetic_order": "none"}, "notes_on_the_results": {"notes": ["The plasma frequency is 4.61 eV in the ab plane and 3.01 along c, with a root mean square of 4.14. On their own k-mesh, these sums have 0.77 states per eV and atom at the Fermi level.", "The resistivity times λ is 9.77 × 10⁻¹⁶ Ω m² in the ab plane and 22.3 along c, with a harmonic mean of 12.0."]}, "run_times": {"this_property": ["r²SCAN single point with band energies (10 atoms, 256 k-points, bands at 50 k-points): 38 s on 4 vCPUs (Intel Xeon).", "r²SCAN single point with band energies, 6 runs (10 atoms, 256 k-points): from 13 s (bands at 126 k-points) to 36 s (bands at 320 k-points) on 16 vCPUs (AMD EPYC), summing to 2.6 min.", "BoltzTraP2, band interpolation and Boltzmann transport, 4 runs (10 atoms, 8 bands): from 3 s (50 irreducible k-points) to 7 s (720 irreducible k-points) on 4 vCPUs (Intel Xeon), summing to 18 s.", "Together these used 45 vCPU-minutes."]}}